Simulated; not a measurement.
{"series": "Selective deposition: HfCp(OMe)₃ [(cyclopentadienyl)trimethoxohafnium], with no inhibitor, on two surfaces. The first is bare Cu(111), and the second is each member in turn", "what_changes": "the second surface", "about": "These values are gathered from the members' own records, and the series may have further members that aren't given here. A pair of members is compared in the methods that have both. The methods disagree on it if two put it in opposite orders, each by more than any stated margin, and it's otherwise too close to tell if one is within that margin. Signs are counted likewise. A percentage is null where the mean size is within the margin. Agreement between methods doesn't show that they're right.", "quantities": [{"quantity": "log₁₀ of the precursor's uptake on the first surface over that on the second, at 250 °C", "methods_and_checks": ["Plane-wave PAW DFT, on periodic slabs. Learned potentials quenched any glass and proposed the poses and paths, and r²SCAN+rVV10 refined the lowest, so it gives the structures, bond lengths and charges. The other functionals' energies are single points on those structures, with hybrids only where the slab has a gap. A lower pose or path may exist, and only a few sorts of first reaction were searched. Rates are by transition-state theory, with the precursor at 10 Pa, and some vibrations only estimated. They can't exceed the collisions, so methods that reach that limit agree whatever their barriers. The precursor's uptake is how often an empty site gains it for at least a second. Where the bound molecule stays that long, every collision is assumed to count, less any that a calculated saddle before that state turns back. Otherwise it's the collisions times the chance of its likeliest reaction that leaves its central atom there. It has a range where a product can fall back or carry that atom off, or where the whole molecule, if it ignored its neighbours, would fill most sites but leaves within a second, as the further step that uses that state up takes a second or no time. Where r²SCAN+rVV10 has a by-product leave within that second, its calculated exit is the further step, and gives no range. A method that gives a member such a range has no value for it, so the tallies leave it out, and can overstate the agreement. An H that splits off on a metal is assumed not to return. rev-vdW-DF2 and optB88-vdW are close kin, so their agreement shows little. A star marks what is bound to the surface, and ·H a molecule or ligand that has taken up a hydrogen. This method's transition states missed our check against measurements: r²SCAN+rVV10 put 18 of 19, mostly of small molecules on silicon and metals, lower against the gas than experiments do, and was off by 0.38 eV on average (76% of their mean size, or 3.7 decades in a rate at 250 °C), and rev-vdW-DF2 by 0.30 eV (59%). A second check judged r²SCAN+rVV10's mean errors by pass marks that we fixed beforehand. Its measurements are mostly of small molecules, and its desorptions mostly of weakly bound ones, near 200 K. The 55 free-energy barriers to desorption from metals were 22% off, mostly too high, which passes, but is no better than guessing one value for all (rev-vdW-DF2 was 30% off, mostly too low, and misses). Without Au and Ag r²SCAN+rVV10's error is 32%, which would miss. The 31 on bare oxides and graphite were 18% off, which passes (rev-vdW-DF2 was 29% off, and misses). The 20 prefactors of desorption were 1.5 decades off, mostly too high, which only just passes, but is no better than guessing one value for all. The 16 free-energy barriers to a first reaction on metals were 26% off, mostly too low, which misses (rev-vdW-DF2 was 26% off, mostly too low, and misses). The 14 free-energy barriers to a layer's decomposition on metals were 51% off, mostly too high, which misses, and is no better than guessing one value for all (rev-vdW-DF2 was 50% off, and misses). The worst was four times too high, in a perfect layer that left its fragments no free site, and 3 more layers gave no value. The 10 chances that a precursor reacts at a collision were 4.2 decades off, too high in 8, which misses, and is no better than guessing one value for all (rev-vdW-DF2 was 4.0 decades off, too high in 8, and misses). About half of those references are our estimates from the dose that saturates a face, whereas the calculation is for its best site. The 12 chances that H₂ or CH₄ reacts at a collision with a metal were 1.6 decades off, too high in 12, which passes (rev-vdW-DF2 was 1.0 decades off, too high in 10, and passes). The 43 full layers' densities were 27% off, which misses. On metals the outcome was right for 42 of 43 molecules that react on heating, and 18 of 27 that leave whole, which misses. Another 5 of its slowest cases hadn't ended. No rate was checked for a precursor of Mo, Ru or Hf, on a native oxide, or for any precursor on a layer. Such calculations failed our test of whether they predict a measured selectivity. A kinetic rule, which we fixed beforehand, turned their energies into a call of growth on one surface, on the other, or with no selectivity. It was right for 22 of 50 published cases (44%), where always saying “no selectivity” is right for 25. Of the 25 selective cases it got 6 and had 3 backwards, and it called 9 of the other 25 selective. Where all the functionals agreed it was right for 19 of 38. On 24 further cases it got 11, as does that same guess. This tests the slabs, the energies and that rule together, and says nothing of any one energy's accuracy. The simpler comparisons of rates that are given here weren't tested themselves, and neither they nor the methods' agreement should be read as a forecast of whether or where a film grows. Each surface is one small, ideal patch, which is taken to stay as it is. A rate is that of the most reactive site that was found, however scarce, so a face with few such sites can seem as reactive as one with many. Steps, grain boundaries, dirt, later reactions, the precursor's decomposition in the gas and the growth of nuclei are left out, so a ratio of first steps' rates isn't a film's selectivity."], "members": [{"member": "AlN(0001), with NH₂ on three in four of the top Al atoms and NH₃ on the rest", "note": "By r²SCAN+rVV10, on Cu(111) the precursor is taken up by reacting (HfCp(OMe)₃ → Hf(OMe)₃* + C₅H₅*), at about 10^2 s⁻¹, or at about 10^3 s⁻¹ if the product of another path (HfCp(OMe)₃ → Hf(C₅H₅)(OMe)₂* + OMe*), which can fall back, is used up at once. On AlN the precursor is taken up by reacting (N–H* + HfCp(OMe)₃ → N–Hf(C₅H₅)(OMe)₂* + MeOH), at under 10^-10 s⁻¹. On AlN that reaction may have an easier way than the one that is given, so the rate may be too low. Its calculated uptake is at least tenfold faster on Cu(111) by all 3 methods. Its reaction on Cu(111) has these doubts. On its path the molecule comes near its periodic image, so the values include that contact. Its reaction on AlN has these doubts. Another proposed path, which might be lower, came to nothing in DFT.", "rev-vdW-DF2": 9.2, "optB88-vdW": 7.5}, {"member": "amorphous Al₂O₃ with 7.2 OH per nm²", "note": "By r²SCAN+rVV10, on Cu(111) the precursor is taken up by reacting (HfCp(OMe)₃ → Hf(OMe)₃* + C₅H₅*), at about 10^2 s⁻¹, or at about 10^3 s⁻¹ if the product of another path (HfCp(OMe)₃ → Hf(C₅H₅)(OMe)₂* + OMe*), which can fall back, is used up at once. On Al₂O₃ the precursor is taken up by reacting (O–H* + HfCp(OMe)₃ → O–Hf(C₅H₅)(OMe)₂* + MeOH), at about 10^4 s⁻¹. Its calculated uptake is at least tenfold faster on Al₂O₃ by all 3 methods. It's over 1 s⁻¹ on both by r²SCAN+rVV10. Its reaction on Cu(111) has these doubts. On its path the molecule comes near its periodic image, so the values include that contact. Its reaction on Al₂O₃ has these doubts. Its top is that of an earlier step, on the one way that DFT traced back from its path's start, and another way might be lower.", "rev-vdW-DF2": -7.7, "optB88-vdW": -6.0}, {"member": "amorphous HfO₂ with 6.7 OH per nm²", "note": "By r²SCAN+rVV10, on Cu(111) the precursor is taken up by reacting (HfCp(OMe)₃ → Hf(OMe)₃* + C₅H₅*), at about 10^2 s⁻¹, or at about 10^3 s⁻¹ if the product of another path (HfCp(OMe)₃ → Hf(C₅H₅)(OMe)₂* + OMe*), which can fall back, is used up at once. On HfO₂ the precursor binds by 2.9 eV and stays, and is assumed to be taken up at every collision, which is an upper limit, as any barrier on its way in is left out. Its calculated uptake is at least tenfold faster on HfO₂ by all 3 methods. It's over 1 s⁻¹ on both by r²SCAN+rVV10. Its reaction on Cu(111) has these doubts. On its path the molecule comes near its periodic image, so the values include that contact.", "rev-vdW-DF2": -7.7, "optB88-vdW": -6.0}, {"member": "amorphous SiO₂ with 4.1 OH per nm²", "note": "By r²SCAN+rVV10, on Cu(111) the precursor is taken up by reacting (HfCp(OMe)₃ → Hf(OMe)₃* + C₅H₅*), at about 10^2 s⁻¹, or at about 10^3 s⁻¹ if the product of another path (HfCp(OMe)₃ → Hf(C₅H₅)(OMe)₂* + OMe*), which can fall back, is used up at once. On SiO₂ the precursor is taken up by reacting (O–H* + HfCp(OMe)₃ → O–Hf(C₅H₅)(OMe)₂* + MeOH), at about 10^4 s⁻¹. Its calculated uptake is at least tenfold faster on SiO₂ by all 3 methods. It's over 1 s⁻¹ on both by r²SCAN+rVV10. Its reaction on Cu(111) has these doubts. On its path the molecule comes near its periodic image, so the values include that contact.", "rev-vdW-DF2": -7.4, "optB88-vdW": -6.0}, {"member": "amorphous Ta₂O₅ with 4.7 OH per nm²", "note": "By r²SCAN+rVV10, on Cu(111) the precursor is taken up by reacting (HfCp(OMe)₃ → Hf(OMe)₃* + C₅H₅*), at about 10^2 s⁻¹, or at about 10^3 s⁻¹ if the product of another path (HfCp(OMe)₃ → Hf(C₅H₅)(OMe)₂* + OMe*), which can fall back, is used up at once. On Ta₂O₅ the precursor is taken up by reacting (O–H* + HfCp(OMe)₃ → O–Hf(C₅H₅)(OMe)₂* + MeOH), at about 10^4 s⁻¹. Its calculated uptake is at least tenfold faster on Ta₂O₅ by all 3 methods. It's over 1 s⁻¹ on both by r²SCAN+rVV10. Its reaction on Cu(111) has these doubts. On its path the molecule comes near its periodic image, so the values include that contact. Its binding on Ta₂O₅ has these doubts. The face has rearranged under the bound molecule, in that 2 of its Ta–O bonds parted. The binding includes that, and no barrier to it was searched for.", "rev-vdW-DF2": -7.7, "optB88-vdW": -6.0}, {"member": "hydroxylated monoclinic ZrO₂(-111), with 4.5 bridging OH per nm²", "note": "By r²SCAN+rVV10, on Cu(111) the precursor is taken up by reacting (HfCp(OMe)₃ → Hf(OMe)₃* + C₅H₅*), at about 10^2 s⁻¹, or at about 10^3 s⁻¹ if the product of another path (HfCp(OMe)₃ → Hf(C₅H₅)(OMe)₂* + OMe*), which can fall back, is used up at once. On ZrO₂ the precursor binds by 3.5 eV and stays, and is assumed to be taken up at every collision, which is an upper limit, as any barrier on its way in is left out. On ZrO₂ the face has to rearrange to reach its bound state. Its calculated uptake is at least tenfold faster on ZrO₂ by all 3 methods. It's over 1 s⁻¹ on both by r²SCAN+rVV10. Its reaction on Cu(111) has these doubts. On its path the molecule comes near its periodic image, so the values include that contact. Its binding on ZrO₂ has these doubts. The face has rearranged under the bound molecule, in that 1 of its Zr–O bonds parted. The binding includes that, and no barrier to it was searched for.", "rev-vdW-DF2": -7.7, "optB88-vdW": -6.0}, {"member": "methylated amorphous SiO₂ (a model of SiOCH), with 2.8 Si–CH₃ and 1.4 OH per nm²", "note": "By r²SCAN+rVV10, on Cu(111) the precursor is taken up by reacting (HfCp(OMe)₃ → Hf(OMe)₃* + C₅H₅*), at about 10^2 s⁻¹, or at about 10^3 s⁻¹ if the product of another path (HfCp(OMe)₃ → Hf(C₅H₅)(OMe)₂* + OMe*), which can fall back, is used up at once. On SiOCH the precursor is taken up by reacting (O–H* + HfCp(OMe)₃ → O–Hf(C₅H₅)(OMe)₂* + MeOH), at about 10^3 s⁻¹. Its calculated uptake is left undecided between the two by r²SCAN+rVV10, but at least tenfold faster on SiOCH by rev-vdW-DF2 and optB88-vdW. It's over 1 s⁻¹ on both by r²SCAN+rVV10. Its reaction on Cu(111) has these doubts. On its path the molecule comes near its periodic image, so the values include that contact.", "rev-vdW-DF2": -5.5, "optB88-vdW": -5.9}, {"member": "β-Si₃N₄(0001) with 6.0 OH and 6.0 NH per nm²", "note": "By r²SCAN+rVV10, on Cu(111) the precursor is taken up by reacting (HfCp(OMe)₃ → Hf(OMe)₃* + C₅H₅*), at about 10^2 s⁻¹, or at about 10^3 s⁻¹ if the product of another path (HfCp(OMe)₃ → Hf(C₅H₅)(OMe)₂* + OMe*), which can fall back, is used up at once. On hydroxylated Si₃N₄ the precursor is taken up by reacting (O–H* + HfCp(OMe)₃ → O–Hf(C₅H₅)(OMe)₂* + MeOH), at about 10^4 s⁻¹. Its calculated uptake is at least tenfold faster on hydroxylated Si₃N₄ by all 3 methods. It's over 1 s⁻¹ on both by r²SCAN+rVV10. Its reaction on Cu(111) has these doubts. On its path the molecule comes near its periodic image, so the values include that contact.", "rev-vdW-DF2": -5.7, "optB88-vdW": -6.0}], "agreement": {"margin": 1.0, "optB88-vdW against rev-vdW-DF2": {"on_each_member's_sign": {"agree": 8, "disagree": 0}, "on_each_pair's_order": {"agree": 7, "disagree": 0, "too_close_to_tell": 21}, "mean_difference": 0.725, "mean_absolute_difference_as_percent_of_the_mean_size": 18.1, "mean_absolute_difference_in_changes_between_members_as_percent_of_their_mean_size": 29.9}}}, {"quantity": "the precursor's binding energy on the first clean surface less that on the second, in eV, which is negative where the first binds it more strongly", "methods_and_checks": ["Plane-wave PAW DFT, on periodic slabs. Learned potentials quenched any glass and proposed the poses and paths, and r²SCAN+rVV10 refined the lowest, so it gives the structures, bond lengths and charges. The other functionals' energies are single points on those structures, with hybrids only where the slab has a gap. A lower pose or path may exist, and only a few sorts of first reaction were searched. This method's transition states missed our check against measurements: r²SCAN+rVV10 put 18 of 19, mostly of small molecules on silicon and metals, lower against the gas than experiments do, and was off by 0.38 eV on average (76% of their mean size, or 3.7 decades in a rate at 250 °C), and rev-vdW-DF2 by 0.30 eV (59%). A second check judged r²SCAN+rVV10's mean errors by pass marks that we fixed beforehand. Its measurements are mostly of small molecules, and its desorptions mostly of weakly bound ones, near 200 K. The 55 free-energy barriers to desorption from metals were 22% off, mostly too high, which passes, but is no better than guessing one value for all (rev-vdW-DF2 was 30% off, mostly too low, and misses). Without Au and Ag r²SCAN+rVV10's error is 32%, which would miss. The 31 on bare oxides and graphite were 18% off, which passes (rev-vdW-DF2 was 29% off, and misses). The 20 prefactors of desorption were 1.5 decades off, mostly too high, which only just passes, but is no better than guessing one value for all. The 16 free-energy barriers to a first reaction on metals were 26% off, mostly too low, which misses (rev-vdW-DF2 was 26% off, mostly too low, and misses). The 14 free-energy barriers to a layer's decomposition on metals were 51% off, mostly too high, which misses, and is no better than guessing one value for all (rev-vdW-DF2 was 50% off, and misses). The worst was four times too high, in a perfect layer that left its fragments no free site, and 3 more layers gave no value. The 10 chances that a precursor reacts at a collision were 4.2 decades off, too high in 8, which misses, and is no better than guessing one value for all (rev-vdW-DF2 was 4.0 decades off, too high in 8, and misses). About half of those references are our estimates from the dose that saturates a face, whereas the calculation is for its best site. The 12 chances that H₂ or CH₄ reacts at a collision with a metal were 1.6 decades off, too high in 12, which passes (rev-vdW-DF2 was 1.0 decades off, too high in 10, and passes). The 43 full layers' densities were 27% off, which misses. On metals the outcome was right for 42 of 43 molecules that react on heating, and 18 of 27 that leave whole, which misses. Another 5 of its slowest cases hadn't ended. No rate was checked for a precursor of Mo, Ru or Hf, on a native oxide, or for any precursor on a layer. These are calculated steps on ideal slabs, and no forecast of whether or where a film grows, even where the methods agree. A rule that we built on such steps called 22 of 50 published cases of selective deposition rightly (44%), where always saying “no selectivity” gets 25."], "members": [{"member": "AlN(0001), with NH₂ on three in four of the top Al atoms and NH₃ on the rest", "r²SCAN+rVV10": -0.54, "rev-vdW-DF2": -0.17, "optB88-vdW": -0.13}, {"member": "amorphous Al₂O₃ with 7.2 OH per nm²", "r²SCAN+rVV10": 0.69, "rev-vdW-DF2": 0.81, "optB88-vdW": 0.92}, {"member": "amorphous HfO₂ with 6.7 OH per nm²", "r²SCAN+rVV10": 1.56, "rev-vdW-DF2": 1.46, "optB88-vdW": 1.61}, {"member": "amorphous SiO₂ with 4.1 OH per nm²", "r²SCAN+rVV10": 0.12, "rev-vdW-DF2": 0.54, "optB88-vdW": 0.62}, {"member": "amorphous Ta₂O₅ with 4.7 OH per nm²", "note": "Its binding on Ta₂O₅ has these doubts. The face has rearranged under the bound molecule, in that 2 of its Ta–O bonds parted. The binding includes that, and no barrier to it was searched for.", "r²SCAN+rVV10": 1.04, "rev-vdW-DF2": 1.0, "optB88-vdW": 1.14}, {"member": "amorphous TiO₂ with 4.1 OH per nm²", "r²SCAN+rVV10": 1.05, "rev-vdW-DF2": 1.05, "optB88-vdW": 1.18}, {"member": "hydroxylated monoclinic ZrO₂(-111), with 4.5 bridging OH per nm²", "note": "Its binding on ZrO₂ has these doubts. The face has rearranged under the bound molecule, in that 1 of its Zr–O bonds parted. The binding includes that, and no barrier to it was searched for.", "r²SCAN+rVV10": 2.21, "rev-vdW-DF2": 2.16, "optB88-vdW": 2.25}, {"member": "methylated amorphous SiO₂ (a model of SiOCH), with 2.8 Si–CH₃ and 1.4 OH per nm²", "r²SCAN+rVV10": -0.21, "rev-vdW-DF2": 0.1, "optB88-vdW": 0.19}, {"member": "β-Si₃N₄(0001) with 6.0 OH and 6.0 NH per nm²", "r²SCAN+rVV10": -0.08, "rev-vdW-DF2": 0.2, "optB88-vdW": 0.28}], "agreement": {"margin": 0.05, "all methods": {"on_each_member's_sign": {"agree": 7, "disagree": 2}, "on_each_pair's_order": {"agree": 35, "disagree": 0, "too_close_to_tell": 1}}, "rev-vdW-DF2 against r²SCAN+rVV10": {"on_each_member's_sign": {"agree": 7, "disagree": 2}, "on_each_pair's_order": {"agree": 35, "disagree": 0, "too_close_to_tell": 1}, "mean_difference": 0.146, "mean_absolute_difference_as_percent_of_the_mean_size": 22.5, "mean_absolute_difference_in_changes_between_members_as_percent_of_their_mean_size": 22.2}, "optB88-vdW against r²SCAN+rVV10": {"on_each_member's_sign": {"agree": 7, "disagree": 2}, "on_each_pair's_order": {"agree": 35, "disagree": 0, "too_close_to_tell": 1}, "mean_difference": 0.247, "mean_absolute_difference_as_percent_of_the_mean_size": 29.6, "mean_absolute_difference_in_changes_between_members_as_percent_of_their_mean_size": 19.2}}}]}